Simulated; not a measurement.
{"formula": "Sr2Ag", "space_group": "I4/mcm", "property": "relaxed structure and formation energy", "method": {"name": "r²SCAN", "program": "dft", "known_error": "On alloys and other crystals with few anions or none in our tests, it missed measured formation enthalpies by 0.05 eV per atom and volumes by 1.5% on average. Its competing phases and elements may have used any of our builds. Put on one zero, their energies agreed within 0.13 meV per atom in nine of ten, but about one magnetic run in fifty ended in another state."}, "notes": ["A learned potential took the relaxation's first steps, and DFT finished it. No distortion of lower symmetry was looked for, except any that an order of spins or orbitals brings, so the crystal may be unstable against one.", "The hull is built from a list of measured and predicted phases of these elements, in the same method. Most of those were relaxed by a learned potential and then loosely by DFT, which in a few left the potential's cell as it was.", "In our tests the cohesive energies of 22 transition metals missed by 0.4 eV per atom on average, and a compound carries its elements' errors in proportion.", "The states at the Fermi level are averaged over about 0.1 eV.", "The formation energy is relative to fcc Sr (ferromagnetic in r²SCAN, unlike the real metal; the moments lower that metal by about 8 meV per Sr atom) and fcc Ag."], "structure": {"cell": {"a": 7.919, "c": 7.315}, "sites": [["Sr", "8h", 0.1815, 0.6815, 0], ["Ag", "4a", 0, 0, 0.25]], "relaxed_in": "r²SCAN", "before_relaxation": {"source": "a calculated one from the Alexandria database", "space_group": "I4/mcm", "cell": {"a": 7.974, "c": 7.254}, "sites": [["Sr", "8h", 0.1784, 0.6784, 0], ["Ag", "4a", 0, 0, 0.25]]}}, "values": {"formation_energy_eV_per_atom": -0.166, "energy_above_hull_meV_per_atom": 31, "cohesive_energy_eV_per_atom": 2.32, "band_gap_eV": 0.0, "states_at_fermi_level_per_eV_per_atom": 0.81, "unenhanced_sommerfeld_coefficient_mJ_per_K2_per_mol_of_atoms": 1.92, "density_g_per_cm3": 4.1, "volume_Å3_per_atom": 38.23, "magnetic_order": "none", "dimensions_of_bonding": 3, "is_polar": false, "nearest_neighbours_Å": {"Sr–Ag": 3.43}, "neighbours": {"Sr": "4 Ag at 3.43 Å and 7 Sr (2 at 3.97, 1 at 4.07 and 4 at 4.11 Å)", "Ag": "8 Sr at 3.43 Å and 2 Ag at 3.66 Å"}, "lowest_mixture_of_other_formulas": [{"formula": "Sr5Ag2", "space_group": "C2/c", "share_of_atoms": 0.583, "formation_energy_eV_per_atom": -0.168, "structure_is_from": "Alexandria"}, {"formula": "Sr3Ag2", "space_group": "R-3", "share_of_atoms": 0.417, "formation_energy_eV_per_atom": -0.236, "structure_is_from": "the Materials Project"}], "energy_above_that_mixture_meV_per_atom": 31}, "notes_on_the_results": {"notes": ["Another structure of this formula, one from Alexandria in space group C2/m, lies 23 meV per atom below the crystal. That structure has a formation energy of −0.188 eV per atom and 40.0 Å³ per atom, and is listed with 6 atoms in its primitive cell. On its own mesh of k-points, that structure's gap is zero in r²SCAN.", "No lower state came from starting with parallel spins."]}, "run_times": {"relaxation_and_ground_state": ["The learned potential PET-MAD, first guess at the structure, which DFT may not use (6 atoms): 11 s on 4 vCPUs (Intel Xeon).", "r²SCAN single point, 4 runs (6 atoms): from 7 s (192 k-points, light settings) to 18 s (192 k-points, spin-polarised, light settings) on 4 vCPUs (AMD EPYC), summing to 50 s.", "r²SCAN relaxation (6 atoms, 192 k-points, 5 steps): 18 s on 4 vCPUs (AMD EPYC).", "r²SCAN relaxation (6 atoms, 8×8×8 k-mesh, 4 steps): 12 s on 16 vCPUs (AMD EPYC).", "r²SCAN single point with band energies (6 atoms, 192 k-points, bands at 94 k-points): 18 s on 4 vCPUs (AMD EPYC).", "Together these used 9.7 vCPU-minutes."]}}